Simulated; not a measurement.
{"formula": "NbW5Mo4", "space_group": "P4/mmm", "property": "electric field gradients and quadrupole couplings", "method": {"name": "r²SCAN", "program": "dft", "known_error": "In our tests on 74 crystals, 83 quadrupole couplings of various elements lay typically 10% from the measured ones, and within 25% four times in five, though small ones can be far off."}, "notes": ["The gradients are for atoms at rest. Vzz is the tensor's principal value of largest size. A coupling is the size of eQVzz/h, for the isotope's tabulated quadrupole moment Q (Stone, IAEA, INDC(NDS)-0833, 2021). A site's number counts its element's sites in the structure's order.", "Spin–orbit coupling is left out, which can move the gradients at and beside W. In our tests it moved some heavy elements' by next to nothing, and Bi's in Bi₂Se₃ by over half.", "We haven't compared a gradient at W1, W2 and W3 with measurement, so the known error doesn't cover it."], "structure": {"cell": {"a": 3.171, "c": 15.888}, "sites": [["Nb", "1a", 0, 0, 0], ["W", "1d", 0.5, 0.5, 0.5], ["W", "2h", 0.5, 0.5, 0.104], ["W", "2h", 0.5, 0.5, 0.302], ["Mo", "2g", 0, 0, 0.2021], ["Mo", "2g", 0, 0, 0.4007]], "relaxed_in": "r²SCAN", "starting_structure": "a calculated one from the Alexandria database"}, "values": {"sites": {"Nb": {"Vzz_1e21_V_per_m2": 2.15, "asymmetry": 0.0, "Vzz_axis": "along c", "isotope": "93Nb", "quadrupole_coupling_size_MHz": 16.7, "highest_NQR_line_MHz": 2.78}, "W1": {"Vzz_1e21_V_per_m2": -0.75, "asymmetry": 0.0}, "W2": {"Vzz_1e21_V_per_m2": 2.84, "asymmetry": 0.0}, "W3": {"Vzz_1e21_V_per_m2": -1.55, "asymmetry": 0.0}, "Mo1": {"Vzz_1e21_V_per_m2": -1.32, "asymmetry": 0.0, "isotope": "95Mo", "quadrupole_coupling_size_MHz": 0.703, "highest_NQR_line_MHz": 0.211}, "Mo2": {"Vzz_1e21_V_per_m2": -0.26, "asymmetry": 0.0, "isotope": "95Mo", "quadrupole_coupling_size_MHz": 0.137, "highest_NQR_line_MHz": 0.041}}}, "ground_state": {"method": "r²SCAN", "program": "dft", "energy_above_hull_meV_per_atom": 25, "magnetic_order": "none"}, "notes_on_the_results": {"notes": ["By Löwdin's projections, Nb's d orbitals hold 4.37 electrons, and dxy + dx²−y² − (dxz + dyz)/2 − dz² is +0.03, with z along the axis of Vzz. These counts move charge from anions to cations, so they compare only between sites with like neighbours, and to about 0.03 electron. A positive imbalance makes Vzz more positive, but uneven p orbitals, which aren't counted, often outweigh it.", "At W1, W2, W3, Mo1 and Mo2, a coarser mesh of k-points may change the gradient by up to a quarter, or by 0.04 × 10²¹ V/m² where it is small."]}, "run_times": {"this_property": ["r²SCAN single point with electric field gradients (10 atoms, 2,592 k-points): 16 s on 16 vCPUs (AMD EPYC).", "r²SCAN single point with electric field gradients (10 atoms, 1,176 k-points): 31 s on 4 vCPUs (AMD EPYC).", "r²SCAN single point (10 atoms, 576 k-points): 23 s on 4 vCPUs (AMD EPYC).", "Together these used 7.9 vCPU-minutes."]}}